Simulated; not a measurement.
{"formula": "NbCo4Ru", "space_group": "F-43m", "property": "plasma frequency and Fermi velocity", "method": {"name": "r²SCAN", "program": "The DFT code and BoltzTraP2 26.3.1", "known_error": "In our tests on 28 metals, its plasma frequencies missed the measured ones by 13% in the median and were mostly too high, most of all in the magnets Fe and FeSn, at 1.7 and 2.6 times the measured."}, "notes": ["BoltzTraP2 interpolated the bands from 104 irreducible k-points. The sums over the Fermi surface are at 300 K, without spin–orbit coupling. The plasma frequency is Drude's, unscreened. All electrons are taken to have one mean free path λ, which isn't calculated. Correlations that make electrons heavier are left out.", "These are the figures of the magnetic order that is given, and can change much with that order.", "The remaining notes are on the crystal's structure and ground state.", "r²SCAN puts the magnetic metals Cr, Fe and Co too low in energy beside many of their compounds, so one that has been made can seem unstable, most of all where that element is among its competing phases.", "r²SCAN can give a metal moments that are too large, or that the real one lacks, and can choose the wrong order."], "caution": "The crystal's structure or ground state is in some doubt; see the notes after the results.", "structure": {"cell": {"a": 6.664}, "sites": [["Nb", "4a", 0, 0, 0], ["Co", "16e", 0.625, 0.625, 0.625], ["Ru", "4c", 0.25, 0.25, 0.25]], "relaxed_in": "r²SCAN", "starting_structure": "a calculated one from the Alexandria database"}, "values": {"plasma_frequency_eV": 3.13, "rms_fermi_velocity_1e5_m_per_s": 2.54, "resistivity_times_mean_free_path_1e-16_ohm_m2": 14.4, "spin_polarisation_of_current_percent": 48}, "ground_state": {"method": "r²SCAN", "program": "dft", "energy_above_hull_meV_per_atom": 13, "magnetic_order": "ferromagnetic"}, "notes_on_the_results": {"notes": ["The mean plasma frequency is 2.69 eV for the majority spin and 1.60 eV for the minority spin, which add in squares. In these sums the two spins have 0.30 and 0.42 states per eV and atom, with root-mean-square velocities of 3.38 and 1.70 × 10⁵ m/s. With one relaxation time, the current's spin polarisation is 48%, in favour of the majority spin.", "The remaining notes are on the crystal's structure and ground state.", "The ground state leaves out spin–orbit coupling, which is strong on Ru, and can change or remove the moments, and with them the order and any gap."]}, "run_times": {"this_property": ["r²SCAN single point with band energies, 2 runs (6 atoms, 11×11×11 k-mesh, spin-polarised): 25 s (bands at 45 k-points) and 29 s (bands at 104 k-points) on 4 vCPUs (AMD EPYC).", "r²SCAN single point with band energies (6 atoms, 11×11×11 k-mesh, bands at 320 k-points, spin-polarised): 21 s on 16 vCPUs (AMD EPYC).", "BoltzTraP2, band interpolation and Boltzmann transport, 2 runs (6 atoms, 9 bands): 11 s (45 irreducible k-points) and 14 s (104 irreducible k-points) on 4 vCPUs (AMD EPYC).", "Together these used 11 vCPU-minutes."]}}